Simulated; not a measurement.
{"formula": "Sr2CoWO6", "space_group": "C2/m", "property": "refractive index and optical absorption", "method": {"name": "r²SCAN+U by independent particles, moved to HSE06's gap, without excitons, local fields, phonons or spin–orbit coupling", "program": "dft", "known_error": "We have no test on magnets, and in our tests on 54 other crystals with direct gaps over 1.2 eV, it missed the refractive index measured below the gap by 3% on average."}, "notes": ["In a magnet one shift for all transitions is crude, and those within an ion's own shell, which colour many such crystals, are missing. If p, d or f levels of W form a band edge, spin–orbit coupling mixes them, which can brighten a weak or forbidden transition, though not one that parity forbids, and can shrink the spread between polarisations.", "The onsets share the error of HSE06's gap. In our tests on 44 magnetic insulators of 3d metals, HSE06 missed the measured gap, mostly an edge of absorption, by 0.7 eV on average, and was usually too wide.", "The remaining notes are on the crystal's structure and ground state.", "A measured crystal that otherwise matches it is reported with a distortion to a lower symmetry, which the calculated one lacks.", "In our tests on oxides, the gap in r²SCAN with a U missed measured ones by 0.5 eV on average, and was about as often too wide as too narrow.", "r²SCAN+U can choose the wrong magnetic order, or give one to a crystal that really has none.", "With a U, an order of the d orbitals can distort a crystal far more than it really does."], "structure": {"cell": {"a": 9.717, "b": 5.596, "c": 5.647, "beta": 125.52}, "sites": [["Sr", "4i", 0.2512, 0, 0.7556], ["Co", "2a", 0, 0, 0], ["W", "2d", 0, 0.5, 0.5], ["O", "4i", 0.2608, 0, 0.3175], ["O", "8j", 0.03, 0.2595, 0.7683]], "relaxed_in": "r²SCAN+U (U = 2.3 eV on Co and 3 eV on W)", "starting_structure": "a calculated one from the Materials Project"}, "values": {"refractive_index_at_long_wavelengths": 2.15, "electronic_permittivity": 4.62, "refractive_index_at_589_nm": 2.23, "refractive_index_at_589_nm_by_polarisation": {"at 14° from a": 2.22, "along b": 2.23, "at 22° from c": 2.23}, "birefringence_at_long_wavelengths": 0.012, "birefringence_at_589_nm": 0.013, "abbe_number": 19, "onset_of_direct_absorption_at_1_per_μm_eV": 3.64, "onset_above_band_gap_eV": 0.45, "onset_of_direct_absorption_at_10_per_μm_eV": 4.04, "direct_absorption_at_589_nm_per_μm": 0, "efficiency_of_an_ideal_solar_cell_0.5_μm_thick_by_direct_absorption_percent": 0.9}, "ground_state": {"method": "r²SCAN+U", "program": "dft", "energy_above_hull_meV_per_atom": 0, "magnetic_order": "antiferromagnetic"}, "notes_on_the_results": {"notes": ["Every transition is moved up by 0.69 eV, which makes the least direct gap 3.36 eV, as in HSE06. The band gap in HSE06 is 3.19 eV, and without phonons nothing is absorbed between the two.", "The transition across r²SCAN+U's least direct gap is forbidden or nearly so: its Kane energy 2|p|²/m is under 0.01 eV. The first transition at that point whose mean Kane energy is 1 eV or more lies 1.11 eV higher.", "Some polarisation reaches 1 per μm at 3.60 eV, and at 3.85 eV all of them do, a spread of 0.25 eV. The first polarisation lies along b and the last at 25° from a, 90° apart.", "Up to 10 eV, the mean ε₂, smoothed, has peaks of 2.5 at 4.3 eV and 7.7 at 6.0 eV.", "Sunlight (AM1.5G) offers 1.1 mA/cm² above the band gap of 3.19 eV, of which a film 500 nm thick on a mirror, with no reflection at its front, absorbs 0.3 by direct transitions. With only the radiative loss of a perfect absorber with that gap, a film's efficiency would be 0.9%.", "The remaining notes are on the crystal's structure and ground state.", "The crystal's relaxation began in space group Fm-3m with 10 atoms in the primitive cell, and didn't keep that symmetry."]}, "run_times": {"this_property": ["HSE06 single point with band energies (20 atoms, 30 k-points, bands at 5 k-points, spin-polarised): 89 s on 16 vCPUs (AMD EPYC).", "r²SCAN+U single point with independent-particle optics, 2 runs (20 atoms, 192 k-points, spin-polarised): 60 s (1 k-point for the optics, 71 empty bands) and 18 min (96 empty bands) on 16 vCPUs (AMD EPYC).", "Together these used 5.3 vCPU-hours."]}}